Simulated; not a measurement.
{"formula": "Ca3Ni2Zn2Sb4", "space_group": "P-3m1", "property": "Bader charges", "method": {"name": "r²SCAN, with Bader's analysis of the density", "program": "our DFT code", "known_error": "In our tests on over 100 crystals, our DFT code's and VASP's mean charges of an element differed by 0.01 e in the median, and by about 0.3 e at most, in perchlorates, where our DFT code's match a calculation with all the electrons."}, "notes": ["Sites are numbered by element in the order of the structure's list, and are given only where an element's atoms differ by 0.05 e or more.", "A Bader charge is not an oxidation state: in a salt it's usually smaller, and in an alloy it also counts how the atoms share the space.", "Our own script averages the atoms' charges, and gives any maximum of the density on a bond between two like atoms of a non-metal or metalloid to those atoms.", "Electrons between the atoms, as in an electride, count as an atom's unless the density has a maximum there.", "The values leave out spin–orbit coupling."], "caution": "The crystal's structure or ground state is in some doubt; see the notes after the results.", "structure": {"cell": {"a": 4.338, "c": 16.095}, "sites": [["Ca", "1a", 0, 0, 0], ["Ca", "2c", 0, 0, 0.2612], ["Ni", "2d", "1/3", "2/3", 0.1327], ["Zn", "2d", "1/3", "2/3", 0.5585], ["Sb", "2d", "1/3", "2/3", 0.3863], ["Sb", "2d", "1/3", "2/3", 0.8683]], "relaxed_in": "r²SCAN", "starting_structure": "a calculated one from the Alexandria database"}, "values": {"mean_charges_e": {"Ca": 1.43, "Ni": -0.48, "Zn": 0.37, "Sb": -1.02}, "charges_of_unlike_sites_e": {"Sb1": -1.04, "Sb2": -0.99}, "mean_basin_volumes_Å3": {"Ca": 14.6, "Ni": 19.9, "Zn": 17.0, "Sb": 36.1}}, "ground_state": {"method": "r²SCAN", "program": "our DFT code", "energy_above_hull_meV_per_atom": 98, "magnetic_order": "ferromagnetic", "kind_of_order_is_decided_in_this_method": false}, "notes_on_the_results": {"notes": ["The remaining notes are on the crystal's structure and ground state.", "The magnetic order is undecided, since the lowest states are too close to rank with confidence. DFT often gives a metal weak moments that the real one lacks, so this one's may not be real."]}, "run_times": {"this_property": ["Our DFT code, r²SCAN single point with Bader charges (11 atoms, 450 k-points, spin-polarised): 21 s on 16 vCPUs (AMD EPYC)."]}}